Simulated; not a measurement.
{"formula": "BiPd2F8", "space_group": "C2/m", "property": "magnetic ground state among collinear orders", "method": {"name": "r²SCAN+rVV10", "program": "dft", "known_error": "On oxides and halides that come out as metals without a U in our tests, it told rightly whether a magnet has a net moment or is an antiferromagnet in 25 of 44, and gave moments to 32 of 38 that have no magnetic order. Its competing phases and elements may have used any of our builds. Put on one zero, their energies agreed within 0.13 meV per atom in nine of ten, but about one magnetic run in fifty ended in another state."}, "notes": ["The moments are spins alone, and a site's is that within a sphere whose radius is about 0.4 of its atom's shortest bond.", "A label such as F2 counts that element's sites, in the structure's order.", "The values with spin–orbit coupling rest on a further run, with no atom moved and the spins started along c. All the others leave it out.", "Without a U, r²SCAN+rVV10 can turn an insulating oxide or halide with moments into a metal.", "r²SCAN+rVV10 can give a metal moments that are too large, or that the real one lacks, and can choose the wrong order."], "caution": "Some of these results are doubtful; see the notes after them.", "structure": {"cell": {"a": 9.106, "b": 7.299, "c": 4.884, "beta": 102.49}, "sites": [["Bi", "2a", 0, 0, 0], ["Pd", "4i", 0.3781, 0, 0.7289], ["F", "4i", 0.1596, 0, 0.7095], ["F", "4i", 0.4038, 0, 0.2455], ["F", "8j", 0.1245, 0.23, 0.2613]], "relaxed_in": "r²SCAN+rVV10", "starting_structure": "a calculated one from the Alexandria database"}, "values": {"magnetic_order": "antiferromagnetic", "kind_of_order_is_decided_in_this_method": true, "net_moment_μB_per_formula_unit": 0.0, "site_moments_μB": {"Pd": [0.3, -0.3], "F2": [0.09, -0.09]}, "with_spin_orbit": {"sizes_of_spin_moments_μB": {"Pd": 0.29}}, "without_it_on_the_same_k_points": {"sizes_of_spin_moments_μB": {"Pd": 0.3}}, "list_of_orders": [{"order": "the ground state's order (spins opposed in all of the Pd–Pd pairs at 3.10 Å, all at 3.49 Å, all at 4.63 Å and none at 4.88 Å)", "energy_meV_per_magnetic_atom": -9.9}, {"order": "spins opposed in all of the Pd–Pd pairs at 3.10 Å, all at 3.49 Å, none at 4.63 Å and none at 4.88 Å", "energy_meV_per_magnetic_atom": -9.5}, {"order": "spins opposed in all of the Pd–Pd pairs at 3.10 Å, all at 3.49 Å, half at 4.63 Å and none at 4.88 Å", "energy_meV_per_magnetic_atom": -1.4}, {"order": "spins opposed in none of the Pd–Pd pairs at 3.10 Å, none at 3.49 Å, half at 4.63 Å and none at 4.88 Å", "energy_meV_per_magnetic_atom": -0.2}, {"order": "parallel spins", "energy_meV_per_magnetic_atom": 0}, {"order": "spins opposed in all of the Pd–Pd pairs at 3.10 Å, none at 3.49 Å, half at 4.63 Å and all at 4.88 Å (0.2 μB on Pd)", "energy_meV_per_magnetic_atom": 38}]}, "ground_state": {"method": "r²SCAN+rVV10", "program": "dft", "energy_above_hull_meV_per_atom": 118}, "notes_on_the_results": {"notes": ["By their coarse meshes of k-points, the list's energies can be several meV off.", "Spins are opposed in all of the Pd–Pd pairs at 3.07 Å and in all at 3.47 Å. The spins form alternating (001) layers, 2.2 to 2.6 Å apart. The pairs that F bridges at over 140° are Pd–F–Pd at 4.88 Å (169°), all parallel.", "This is the lowest state found from 18 collinear starts. The list's distances and energies, per Pd, are from rougher runs with fewer k-points, on the structure relaxed from parallel spins. With the two compared states relaxed and with the full k-points, this state lies 9.3 meV per Pd below parallel spins. The list leaves out further states, from +0.3 up."]}}